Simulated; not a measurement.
{"property": "adsorption energy", "adsorbate": "SiMe3(OMe)", "adsorbate_name": "methoxytrimethylsilane", "adsorbate_formula": "C4H12OSi", "surface": "bare monoclinic HfO₂(-111)", "series": ["Adsorption of trimethylsilyl compounds, Me3SiX, on bare monoclinic HfO₂(-111), changing the group X", "Adsorption of SiMe3(OMe) on bare oxides, changing the oxide", "Adsorption of SiMe3(OMe) on monoclinic HfO₂(-111), changing how the surface is ended"], "definition": "The energy of the slab with one adsorbate, less those of the relaxed clean slab and the free adsorbate, so that a negative one means binding. It has no zero-point, thermal or spin–orbit term.", "method": "Plane-wave PAW DFT, with a dipole correction and Gaussian smearing of 0.01 eV, extrapolated to none. r²SCAN+rVV10 relaxed the slabs at a cutoff of 570 eV with the Γ point. rev-vdW-DF2, RPBE-D3, HSE06-D3 and ωB97M-V are self-consistent single points on those structures, at 510 eV (570 for ωB97M-V). D3 is the dftd3 library's, with zero damping for RPBE and Becke–Johnson damping for HSE06. The free adsorbate is in a box, at Γ, relaxed from a conformer that the learned potential OrbMol chose. The DFT code's cutoffs are the middle of a smooth edge, and its single points have its search for lower electronic states. The slab's runs have no spin, and that with the adsorbate was tested for a magnetic state.", "slab": "The slab was cut from the bulk crystal, with 3 trilayers, of which the lowest is held. Its back is bare and relaxed. Its cell has 72 O and 36 Hf, and one adsorbate on one side, which is 0.76 per nm².", "search": "The learned potential PET-MAD with D3 and another learned potential proposed poses from 240 starts and 48 further moves. DFT took a few steps in 10 trials, and went on to relax 5. The search was for the whole molecule, and didn't look for its reactions, whose products may lie much lower. Starts were put in contact, so a barrier may lie between the gas and a structure here.", "known_errors": "Against 25 measured energies of small molecules on bare MgO, TiO₂ and ZnO, r²SCAN+rVV10 passed our check. It missed them by 0.12 eV on average (20% of their mean), always binding too strongly, and changes between like cases by 0.08 eV (23%). The other methods' errors in the energies were 9% in rev-vdW-DF2, 17% in RPBE-D3, 24% in HSE06-D3 and 19% in ωB97M-V. None of those adsorbates had Si, so this case counts as unchecked. In 76 adsorptions of molecules on silicon and, less often, its oxide and nitride, mostly weak ones, the mean differences from our values corrected to CCSD(T) were 8% (0.05 eV) for r²SCAN+rVV10, 10% for rev-vdW-DF2, 12% for ωB97M-V, 15% for RPBE-D3 and 17% for HSE06-D3. In 70 random cases, two searches that were at least as thorough as this one differed by over 0.05 eV in five (by up to 1.2 eV, or about 50%), and in a sixth only one of them found a minimum with the molecule whole. So a lower structure is missed in a few per cent or more. In 25 cases, 1.3 to 2 times the area moved the energy by 0.02 eV on average (1%), and 0.19 at most. In 27 cases on nine crystalline faces, a slab half as thick again moved it by 0.01 eV on average (1%) and 0.08 at most, but on rutile TiO₂(110) the thickness moved it by up to 0.3 eV (12%).", "adsorption_energy_eV": {"r²SCAN+rVV10": -1.38, "rev-vdW-DF2": -1.13, "RPBE-D3": -1.09, "HSE06-D3": -1.46, "ωB97M-V": -1.48}, "agreement": "The 5 functionals agree on the sign. They span 0.39 eV, or 28% of r²SCAN+rVV10's value.", "log10_of_the_desorption_rate_per_s": {"about": "Only an estimate, which takes the binding energy for the barrier. Its prefactor of 1e16 per second is assumed, and could be off by two or three powers of ten. Each 0.1 eV of error in the energy is about another, and r²SCAN+rVV10 mostly binds too strongly, so the true rate is probably higher, and may lie outside the range. A reaction may come first.", "150 °C": {"r²SCAN+rVV10": 0, "range_over_the_functionals": [-2, 3]}, "300 °C": {"r²SCAN+rVV10": 4, "range_over_the_functionals": [3, 6]}}, "in_r²SCAN+rVV10": {"geometry": {"about": "A bond here is a distance within 0.4 Å of the sum of two covalent radii, or 0.3 Å with H.", "binding": "Its O is bonded to 1 Hf of the surface.", "bonds_to_the_surface": {"adsorbate O (which had bonds to 1 C and 1 Si) to surface Hf (which had bonds to 6 O)": {"ang": [2.33], "bond_index_ICOBI": [0.29]}}, "height_of_its_lowest_O_over_the_outermost_O_ang": 1.28, "its_most_changed_bonds_free_and_adsorbed_ang": {"Si–O": [[1.653, 1.7]], "C–O": [[1.413, 1.451]], "Si–C": [[1.868, 1.851], [1.868, 1.863], [1.858, 1.86]]}, "angles_free_and_adsorbed_deg": {"at its bonded O": [[122.8], [114.2]]}, "largest_move_in_the_slab_but_for_H_ang": {"Hf": 0.11}, "shortest_distance_to_its_periodic_images_ang": 6.42}, "parts_of_the_energy_eV": {"straining_the_slab": 0.22, "straining_the_adsorbate": 0.13, "between_its_periodic_images_without_the_slab": 0.0, "joining_the_two_in_those_shapes": -1.73}, "rVV10's_term_within_the_whole_eV": -0.5, "bader_charges_e": {"net_on_the_adsorbate's_atoms": 0.04, "at_its_closest_bonds_before_and_after": {"adsorbate O (which had bonds to 1 C and 1 Si)": [-1.42, -1.4], "surface Hf (which had bonds to 6 O)": [2.69, 2.74]}}, "dipole_of_the_free_adsorbate_debye": 0.98, "shift_of_the_vacuum_level_on_adsorption_eV": -0.94, "other_relaxed_structures": [{"binding": "Its O is bonded to 1 Hf of the surface; its Si is bonded to 1 O of the surface.", "closest_bonds": ["adsorbate O (which had bonds to 1 C and 1 Si) to surface Hf (which had bonds to 6 O), 2.15 Å", "adsorbate Si (which had bonds to 3 C and 1 O) to surface O (which had bonds to 2 Hf), 1.95 Å"], "energy_from_the_same_zero_eV": -1.25}, {"binding": "Its H is near enough to the surface's Hf for a long or partial bond.", "closest_bonds": ["adsorbate H (which had bonds to 1 C) to surface Hf (which had bonds to 6 O), 2.65 Å"], "energy_from_the_same_zero_eV": -0.78}], "structure": {"about": "In Å, from the slab's nearest atom, with z along the outward normal.", "cell_ang": [[11.87, 0.0, 0.0], [-4.945, 11.033, 0.0], [0.0, 0.0, 30.0]], "adsorbate": ["Si 1.39 -0.01 3.49", "C 2.90 -0.68 2.64", "H 3.71 -0.86 3.36", "H 3.28 0.06 1.92", "H 2.68 -1.64 2.17", "C 1.68 1.69 4.16", "H 0.81 2.09 4.67", "H 2.51 1.69 4.87", "H 1.95 2.36 3.33", "C 0.87 -1.23 4.80", "H 1.74 -1.45 5.43", "H 0.55 -2.17 4.35", "H 0.08 -0.87 5.45", "C -1.15 0.44 2.87", "O 0.15 0.08 2.33", "H -1.31 -0.07 3.82", "H -1.93 0.12 2.18", "H -1.19 1.52 3.01"], "nearest_atoms_of_the_slab": ["Hf 0.00 0.00 0.00", "O 2.12 3.04 1.05", "O -1.22 -1.61 0.58", "O 2.00 0.59 -0.16", "O 1.22 -1.75 0.09", "O -4.11 -0.62 1.05", "Hf 3.15 -1.21 -0.39", "O -0.61 2.15 0.50", "O 5.06 -1.63 0.46", "O 5.06 2.14 0.61", "O -2.01 0.47 -0.84", "O 1.48 -4.27 1.06", "Hf 3.21 2.25 -0.40", "O 4.37 0.35 -1.09", "Hf -3.04 -1.45 -0.40", "Hf 6.24 0.25 0.14", "Hf -2.46 2.49 -0.40", "O 3.56 -3.21 -0.89", "O -4.37 1.94 0.14", "Hf 0.61 3.94 0.13", "Hf -0.05 -3.43 0.13"]}}, "orbital_levels_from_the_vacuum_eV": {"about": "A thin slab's edges differ from a thick crystal's, and may be those of either face. An empty level within 1.2 eV of the vacuum is left out.", "r²SCAN+rVV10": {"clean_slab_over_the_whole_zone": {"highest_filled": -6.84, "lowest_empty": -2.36}, "free_adsorbate": {"highest_filled": -6.44}, "clean_slab_on_the_mesh": {"highest_filled": -6.86, "lowest_empty": -2.3}, "with_the_adsorbate_on_the_mesh": {"highest_filled": -5.92, "lowest_empty": -1.38, "shares_of_those_on_the_adsorbate": [0.0, 0.02]}}, "HSE06": {"clean_slab_over_the_whole_zone": {"highest_filled": -7.52, "lowest_empty": -1.91}, "free_adsorbate": {"highest_filled": -7.24}, "with_the_adsorbate_on_the_mesh": {"highest_filled": -6.62, "shares_of_those_on_the_adsorbate": [0.0]}}}, "runs_below": "They are those on the slab with its adsorbate, and any that ran out of memory. The references' had like inputs, and are left out with their warnings. The first steps were stopped after six on purpose, which the DFT code can call a failure.", "run_times": ["relaxations with a learned potential, and not DFT (126 atoms): 42 s on one shared H100.", "search for poses with the learned potential PET-MAD-S 1.6.0 and D3 (126 atoms): 2,637 s on 16 vCPUs (AMD EPYC).", "r²SCAN+rVV10 first steps from several poses in the DFT code, 3 runs (126 atoms): 210 to 1,429 s each on 8 vCPUs (AMD EPYC, Intel Xeon).", "r²SCAN+rVV10 relaxation, 5 runs (126 atoms): 183 to 556 s each on 8 vCPUs (AMD EPYC, Intel Xeon).", "run in the DFT code that needed more memory, 5 runs: 195 to 1,087 s each on 8 vCPUs (AMD EPYC, Intel Xeon).", "r²SCAN+rVV10 single point, 4 runs (126 atoms): 241 to 513 s each on 16 vCPUs (AMD EPYC, Intel Xeon).", "rev-vdW-DF2 and RPBE single points (126 atoms): 83 s on 8 vCPUs (AMD EPYC).", "HSE06 single point (126 atoms): 910 s on 8 vCPUs (AMD EPYC).", "ωB97M-V single point (126 atoms): 1,571 s on 16 vCPUs (AMD EPYC)."]}